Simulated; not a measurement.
{"formula": "Cs2KNa2ReO6", "space_group": "C2/m", "property": "electric field gradients and quadrupole couplings", "method": {"name": "r²SCAN", "program": "dft", "known_error": "In our tests on 74 crystals, 83 quadrupole couplings of various elements lay typically 10% from the measured ones, and within 25% four times in five, though small ones can be far off."}, "notes": ["The gradients are for atoms at rest. Vzz is the tensor's principal value of largest size. A coupling is the size of eQVzz/h, for the isotope's tabulated quadrupole moment Q (Stone, IAEA, INDC(NDS)-0833, 2021). A site's number counts its element's sites in the structure's order. The gradients are calculated with harder PAW data than usual, which can change the gradients at elements other than Re by about a tenth.", "Spin–orbit coupling is left out, which can move the gradients at and beside Re. In our tests it moved some heavy elements' by next to nothing, and Bi's in Bi₂Se₃ by over half.", "The remaining notes are on the crystal's structure and ground state.", "The gap in r²SCAN is typically 20 to 30% too narrow, by our tests."], "structure": {"cell": {"a": 6.565, "b": 12.554, "c": 5.696, "beta": 107.75}, "sites": [["Cs", "4g", 0, 0.177, 0], ["K", "2c", 0, 0, 0.5], ["Na", "4h", 0, 0.3891, 0.5], ["Re", "2b", 0, 0.5, 0], ["O", "4i", 0.3092, 0, 0.1927], ["O", "8j", 0.1648, 0.3934, 0.2082]], "relaxed_in": "r²SCAN", "starting_structure": "a calculated one from the Open Quantum Materials Database"}, "values": {"sites": {"Cs": {"Vzz_1e21_V_per_m2": 17.4, "asymmetry": 0.37, "isotope": "133Cs", "quadrupole_coupling_size_MHz": 1.45, "highest_NQR_line_MHz": 0.306}, "K": {"Vzz_1e21_V_per_m2": -5.43, "asymmetry": 0.29, "isotope": "39K", "quadrupole_coupling_size_MHz": 7.92, "highest_NQR_line_MHz": 4.02}, "Na": {"Vzz_1e21_V_per_m2": -2.79, "asymmetry": 0.56, "isotope": "23Na", "quadrupole_coupling_size_MHz": 7.01, "highest_NQR_line_MHz": 3.68}, "Re": {"Vzz_1e21_V_per_m2": 3.96, "asymmetry": 0.54, "Vzz_axis": "at 73° to its shortest bond (to O)", "isotope": "187Re", "quadrupole_coupling_size_MHz": 186, "highest_NQR_line_MHz": 53.1}, "O1": {"Vzz_1e21_V_per_m2": 2.38, "asymmetry": 0.17, "isotope": "17O", "quadrupole_coupling_size_MHz": 1.48, "highest_NQR_line_MHz": 0.44}, "O2": {"Vzz_1e21_V_per_m2": 2.56, "asymmetry": 0.28, "isotope": "17O", "quadrupole_coupling_size_MHz": 1.58, "highest_NQR_line_MHz": 0.468}}}, "ground_state": {"method": "r²SCAN", "program": "dft", "energy_above_hull_meV_per_atom": 48, "magnetic_order": "none"}, "notes_on_the_results": {"notes": ["By Löwdin's projections, Re's d orbitals hold 4.51 electrons, and dxy + dx²−y² − (dxz + dyz)/2 − dz² is +0.03, with z along the axis of Vzz. These counts move charge from anions to cations, so they compare only between sites with like neighbours, and to about 0.03 electron. A positive imbalance makes Vzz more positive, but uneven p orbitals, which aren't counted, often outweigh it."]}, "run_times": {"this_property": ["r²SCAN single point with electric field gradients (12 atoms, 192 k-points, 800 eV cutoff): 2.1 min on 4 vCPUs (Intel Xeon).", "r²SCAN single point (12 atoms, 192 k-points): 47 s on 4 vCPUs (Intel Xeon).", "Together these used 11 vCPU-minutes."]}}